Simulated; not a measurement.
{"formula": "Ti2Ru3Sb2", "space_group": "R3m", "property": "Raman spectrum", "method": {"name": "harmonic modes at Γ, from force constants, Born charges and Raman tensors by perturbation theory in r²SCAN, with Placzek's formula for a powder's areas at 532 nm and 300 K, off resonance", "program": "The DFT code, with our own scripts for the modes, their symmetries and their areas", "known_error": "In our tests on 40 insulators, half of 110 measured Raman lines were met within 1.4%, and nine in ten within 7%; the line of largest area was the one that is measured strongest in 8 of 10 crystals (whose spectra we took from memory), and no efficiency was set against a measured one."}, "notes": ["Strongest means of largest area. Widths aren't calculated, and a narrow line may stand taller.", "Only a few kinds of bond are examined in naming a mode's motion, so it may also stretch others.", "The values leave out spin–orbit coupling."], "caution": "Some of these results are doubtful; see the notes after them.", "values": {"lines_allowed_by_symmetry": 12, "strongest_line_cm-1": 236, "strongest_line_percent_of_area": 24, "strongest_line_efficiency_1e-9_per_cm_per_sr": 7800, "total_efficiency_1e-9_per_cm_per_sr": 32000, "lines": [{"frequency_cm-1": 119, "symmetry": "E", "area_percent_of_strongest": 79, "kinetic_energy_and_motion": "Sb 61%, Ru 37%"}, {"frequency_cm-1": 171, "symmetry": "A1", "area_percent_of_strongest": 9, "kinetic_energy_and_motion": "Sb 89%; stretches Ru–Sb"}, {"frequency_cm-1": 171, "symmetry": "E", "area_percent_of_strongest": 32, "kinetic_energy_and_motion": "Ru 55%, Sb 29%, Ti 16%; stretches Ru–Sb"}, {"frequency_cm-1": 192, "symmetry": "A1", "area_percent_of_strongest": 43, "kinetic_energy_and_motion": "Ru 75%; stretches Ru–Sb"}, {"frequency_cm-1": 209, "symmetry": "E", "area_percent_of_strongest": 12, "kinetic_energy_and_motion": "Ru 47%, Ti 37%, Sb 16%"}, {"frequency_cm-1": 214, "symmetry": "A1", "area_percent_of_strongest": "<1", "kinetic_energy_and_motion": "Sb 48%, Ru 28%, Ti 25%; stretches Ru–Sb"}, {"frequency_cm-1": 220, "symmetry": "E", "area_percent_of_strongest": 90, "kinetic_energy_and_motion": "Ru 52%, Ti 47%"}, {"frequency_cm-1": 230, "symmetry": "A1", "area_percent_of_strongest": 8, "kinetic_energy_and_motion": "Ru 85%"}, {"frequency_cm-1": 231, "symmetry": "E", "area_percent_of_strongest": 10, "kinetic_energy_and_motion": "Ti 64%, Ru 23%"}, {"frequency_cm-1": 236, "symmetry": "A1", "area_percent_of_strongest": 100, "kinetic_energy_and_motion": "Ti 52%, Ru 48%"}, {"frequency_cm-1": 238, "symmetry": "E", "area_percent_of_strongest": 24, "kinetic_energy_and_motion": "Sb 42%, Ru 39%, Ti 19%; stretches Ru–Sb"}, {"frequency_cm-1": 271, "symmetry": "A1", "area_percent_of_strongest": 5, "kinetic_energy_and_motion": "Ti 90%"}], "optical_modes_by_where_symmetry_allows_them": {"Raman and infrared": "6A1 + 6E"}, "mean_electronic_permittivity": 24.5}, "structure": {"cell": {"a": 4.375, "c": 21.272}, "sites": [["Ti", "3a", 0, 0, 0], ["Ti", "3a", 0, 0, 0.4925], ["Ru", "3a", 0, 0, 0.1241], ["Ru", "3a", 0, 0, 0.6186], ["Ru", "3a", 0, 0, 0.8724], ["Sb", "3a", 0, 0, 0.2528], ["Sb", "3a", 0, 0, 0.7426]], "relaxed_in": "r²SCAN", "starting_structure": "a calculated one from the Open Quantum Materials Database"}, "ground_state": {"method": "r²SCAN", "program": "dft", "energy_above_hull_meV_per_atom": 0, "magnetic_order": "none"}, "notes_on_the_results": {"notes": ["The line at 220 cm⁻¹ is 90% as strong as the strongest, so a small error could make them change places.", "In the vibration at 236 cm⁻¹, with the largest move of an atom taken as 0.1 Å, the first-order changes of length include −0.04 to +0.05 Å for Ru–Sb (2.62 to 2.76 Å long, and changing most at 2.64) and −0.15 to +0.10 Å for Ti–Ru (2.63 to 2.73 Å long, and changing most at 2.68).", "For the three strongest lines, the sites with at least 15% of the kinetic energy are: Ti2 (38%), Ru2 (23%) and Ru3 (15%) in the A1 line at 236 cm⁻¹; Ti1 (46%), Ru3 (22%) and Ru2 (19%) in the E line at 220 cm⁻¹; Sb2 (39%), Sb1 (22%) and Ru2 (21%) in the E line at 119 cm⁻¹. An element's sites are numbered in the structure's order.", "With a least direct gap of only 0.99 eV in r²SCAN, the Raman strengths are rough, and in our test a gap of 1.2 eV gave ZnO the wrong strongest line. They grow fast as a gap narrows, so any error in the gap shows in them, and a laser of 2.33 eV that is near the real gap, or above it, gives other strengths, by resonance.", "Polar modes are given at their transverse frequencies, with only the Raman area that is scattered within about 15 cm⁻¹ of those. Their longitudinal and oblique waves scatter at other frequencies, up to 308 cm⁻¹, and are left out of the lines, the total and the shares.", "A separate calculation of its harmonic spectrum, by frozen waves, found no imaginary mode at its own wavevectors.", "The remaining notes are on the crystal's structure and ground state.", "Without spin–orbit coupling, a narrow gap in r²SCAN of a compound of Sb, Te, Hg or Tl can be too wide as well as too narrow."]}, "run_times": {"this_property": ["r²SCAN DFPT Γ-point phonons, permittivity and Born charges with their ground state (7 atoms, 196 k-points, further k-points of its own for the field's response): 39 s on 16 vCPUs (AMD EPYC).", "r²SCAN DFPT Raman tensors and χ⁽²⁾ with their ground state (7 atoms, 6×6×6 k-mesh, 9×9×9 k-mesh for the density and further k-points of its own for the field's response): 2.0 min on 16 vCPUs (AMD EPYC).", "Together these used 43 vCPU-minutes."]}}